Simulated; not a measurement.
{"formula": "Hf2VS4", "space_group": "C2/m", "property": "orbital make-up of the electronic states", "method": {"name": "r²SCAN, with Löwdin's projections of the states", "program": "our DFT code", "known_error": "In our tests on 61 crystals, our DFT code and VASP agreed within 0.05 eV on a centre and 1 point on a share nine times in ten, but another choice of orbitals often changes a share by 10 to 60% of itself, and typically moves a centre by 0.1 eV, or by 0.3 for an early metal's d and 0.7 for a metal's p."}, "notes": ["Our DFT code projects the states on free atoms' orbitals, made orthogonal by Löwdin's method, and our own script averages over energy, so counts and shares are approximate.", "A shell's centre is the mean energy of the middle 80% of its filled states, over all its element's atoms, and its marks are the means around their 10% and 90% points. Its count includes its share of the bonds, so a formally empty shell has one too.", "Energies are from the Fermi level, and states are counted down to −17 eV. A shell may have gaps between its marks, so its centre is a mean and needn't be a level. Weight in a distant band can pull a mark far out, and the centre too.", "Densities of states are of both spins, and are converged to about 5%, except beside narrow peaks and in dips. Those at the Fermi level are averaged over about 0.1 eV, so beside a steep edge they take in its tail.", "The rest of the states lies in shells that aren't named, such as most elements' outer s, or in no orbital, as between the atoms. Most metals' empty p shells aren't projected on, so their neighbours' counts and shares take in part of that weight.", "These states are calculated without spin–orbit coupling, which would split Hf 5d.", "The remaining notes are on the crystal's structure and ground state.", "Without a U, r²SCAN can turn an insulating sulfide or selenide with moments into a metal, as r²SCAN did GaV₄S₈ in our tests, though most such metals had no gap in HSE06 either.", "r²SCAN can give a metal moments that are too large, or that the real one lacks, and can choose the wrong order."], "structure": {"cell": {"a": 13.562, "b": 3.501, "c": 6.182, "beta": 117.24}, "sites": [["Hf", "4i", 0.2569, 0, 0.2451], ["V", "2a", 0, 0, 0], ["S", "4i", 0.1181, 0, 0.7935], ["S", "4i", 0.3759, 0, 0.7138]], "relaxed_in": "r²SCAN", "starting_structure": "a calculated one from the Alexandria database"}, "values": {"filled_shells": {"Hf 5d": {"electrons_per_atom": 3.0, "centre_eV": null, "lower_mark_eV": null, "upper_mark_eV": -0.4}, "V 3d": {"electrons_per_atom": 3.8, "centre_eV": -2.27, "lower_mark_eV": -5.9, "upper_mark_eV": -0.8}, "S 3p": {"electrons_per_atom": 4.6, "centre_eV": -4.93, "lower_mark_eV": -6.7, "upper_mark_eV": -3.2}}, "states_at_the_fermi_level_per_eV_per_atom": 0.33, "mean_states_per_eV_per_atom_in_ranges_from_the_fermi_level": {"−1.5 to 0 eV": 0.4, "−0.3 to 0 eV": 0.3, "0 to 0.3 eV": 0.34, "0 to 1.5 eV": 0.52}, "shares_at_the_fermi_level_percent": {"Hf 5d": 58, "V 3d": 21, "S 3p": 14, "the rest": 7}, "states_at_the_fermi_level_per_eV_per_atom_of_its_element": {"Hf 5d": 0.67, "V 3d": 0.49, "S 3p": 0.079}}, "ground_state": {"method": "r²SCAN", "program": "our DFT code", "energy_above_hull_meV_per_atom": 23, "magnetic_order": "antiferromagnetic"}, "notes_on_the_results": {"notes": ["Part of Hf 5d lies far down, among the s bands, which pull its lower mark down to −12.0 eV, and can pull its centre too, which comes out at −4.48 eV, so neither is given as a value.", "Within 1.5 eV of the Fermi level the density of states, per eV and atom and averaged over about 0.1 eV, is highest (1.07) at −1.30 eV. It stays above half of that from −1.48 to −1.18 eV. Within 1.5 eV of the Fermi level it is lowest (0.076) at −1.00 eV."]}, "run_times": {"this_property": ["Our DFT code, r²SCAN single point with density of states (28 atoms, 144 k-points, 600-point k-mesh for the density of states, spin-polarised): 5.9 min on 16 vCPUs (AMD EPYC)."]}}